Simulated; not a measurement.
{"formula": "YTe5", "space_group": "Cmcm", "property": "Bader charges", "method": {"name": "r²SCAN+rVV10, with Bader's analysis of the density", "program": "our DFT code", "known_error": "In our tests on over 100 crystals, our DFT code's and VASP's mean charges of an element differed by 0.01 e in the median, and by about 0.3 e at most, in perchlorates, where our DFT code's match a calculation with all the electrons."}, "notes": ["Sites are numbered by element in the order of the structure's list, and are given only where an element's atoms differ by 0.05 e or more.", "A Bader charge is not an oxidation state: in a salt it's usually smaller, and in an alloy it also counts how the atoms share the space.", "Our own script averages the atoms' charges, and gives any maximum of the density on a bond between two like atoms of a non-metal or metalloid to those atoms.", "Electrons between the atoms, as in an electride, count as an atom's unless the density has a maximum there.", "The values leave out spin–orbit coupling."], "values": {"mean_charges_e": {"Y": 1.75, "Te": -0.35}, "charges_of_unlike_sites_e": {"Te1": -0.56, "Te2": -0.16, "Te3": -0.43}, "mean_basin_volumes_Å3": {"Y": 15.7, "Te": 39.5}}, "structure": {"cell": {"a": 3.962, "b": 15.798, "c": 13.77}, "sites": [["Y", "4c", 0, 0.1773, 0.25], ["Te", "4c", 0, 0.8282, 0.25], ["Te", "8f", 0, 0.2889, 0.0642], ["Te", "8f", 0, 0.4496, 0.6509]], "relaxed_in": "r²SCAN+rVV10", "starting_structure": "a calculated one from the Alexandria database"}, "ground_state": {"method": "r²SCAN+rVV10", "program": "our DFT code", "energy_above_hull_meV_per_atom": 102, "magnetic_order": "none"}, "run_times": {"this_property": ["Our DFT code, r²SCAN+rVV10 single point with Bader charges (12 atoms, 240 k-points): 24 s on 16 vCPUs (Intel Xeon)."]}}